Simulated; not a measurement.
{"formula": "NaMg2(SO3)2(OH)·H2O", "space_group": "P-1", "property": "lattice thermal conductivity", "of": {"temperature_K": 600}, "method": {"name": "the phonons' Boltzmann equation with three-phonon, four-phonon and isotope scattering, and wave-like tunnelling between branches, on forces from r²SCAN+rVV10", "program": "The DFT code, phono3py 4.13 and FourPhonon 1.3, with our own scripts for the force constants", "known_error": "In our tests near 300 K, some in PBEsol, crystals that were too anharmonic for this method or had imaginary modes came out at 0.3 to 4 times the measured value."}, "notes": ["The crystal is taken as perfectly ordered, and any mixing of its elements on one kind of site, as in a solid solution, would usually lower the conductivity, and greatly if their masses differ widely.", "An element's sites are numbered in the order in which the structure lists them.", "Wavevectors q are in the reciprocal axes of the conventional cell.", "The remaining notes are on the crystal's structure and ground state.", "The gap in r²SCAN+rVV10 is typically 20 to 30% too narrow, by our tests."], "caution": "Some of these results are doubtful; see the notes after them.", "structure": {"cell": {"a": 6.278, "b": 7.675, "c": 8.815, "alpha": 100.29, "beta": 109.63, "gamma": 112.26}, "sites": [["Na", "2i", 0.0679, 0.178, 0.4141], ["Mg", "1a", 0, 0, 0], ["Mg", "1d", 0.5, 0, 0], ["Mg", "2i", 0.3186, 0.8273, 0.3102], ["H", "2i", 0.0518, 0.5567, 0.7679], ["H", "2i", 0.1167, 0.7133, 0], ["H", "2i", 0.1992, 0.4439, 0.2296], ["S", "2i", 0.2571, 0.2582, 0.7999], ["S", "2i", 0.4359, 0.6964, 0.6534], ["O", "2i", 0.0156, 0.8319, 0.3449], ["O", "2i", 0.0987, 0.5168, 0.2141], ["O", "2i", 0.2138, 0.8542, 0.0722], ["O", "2i", 0.2337, 0.0865, 0.8756], ["O", "2i", 0.2861, 0.2509, 0.2307], ["O", "2i", 0.322, 0.7466, 0.7734], ["O", "2i", 0.4054, 0.2444, 0.6977], ["O", "2i", 0.4698, 0.8596, 0.5711]], "relaxed_in": "r²SCAN+rVV10", "starting_structure": "a calculated one from the Materials Project"}, "values": {"conductivity_W_per_m_K": null}, "ground_state": {"method": "r²SCAN+rVV10", "program": "dft", "energy_above_hull_meV_per_atom": 50, "magnetic_order": "none"}, "notes_on_the_results": {"notes": ["The conductivity isn't settled, since the calculation gives its phonons a mean width of 16.3% of their frequencies, counting none as over 100%, which is too wide for the method, whose limit is 8%. That width may be the method's error, since the crystal has stiff bonds, with phonons up to 3670 cm⁻¹, and where such bonds swing, as in a molecular ion, this method can overstate four-phonon scattering. Without four-phonon scattering, whose calculated rates are unsure once they are so high, the mean width would be 5.1%. The fitted force constants give no imaginary phonon.", "Much of the heat would pass by tunnelling between modes, which this method overestimates in a crystal of weakly bound layers, chains or molecules. The solution itself came to 1.37 W/(m K), as a mean over directions. That and the figures below may be far off, and count as no values. In our tests, crystals that were too anharmonic mostly came out at 0.4 to 0.9 times their measured conductivities, but CuI at 4 times. The force constants were fitted to the forces in 142 randomly displaced supercells, with Born charges found by perturbation theory with r²SCAN.", "By direction, the solution came to 1.78 W/(m K) along a, 1.22 along b and 1.35 along c, and its principal values are 0.98, 1.35 and 1.78. The lowest lies 24° from the normal to a and c. The lowest isn't settled, since much of it is tunnelling between modes, which this method overestimates across weakly bound layers or chains.", "The heat capacity is 3.12 MJ/(m³ K). In displacements as large as classical thermal motion's, the cubic forces are 24% of the harmonic ones. The strongest bonds set that figure, which says little of a loosely held atom. Over all the modes, most of which carry little heat, the phonons' widths are on average 16.3% of their frequencies, and would be 5.1% without four-phonon scattering. Four-phonon collisions make 38% of the scattering of those that carry the heat.", "Half of the heat is carried by phonons below 61 cm⁻¹, and nine tenths below 334, in a spectrum that reaches 3670 and whose widest gap runs from 1659 to 3365. Half is carried by free paths of over 3.8 nm, in modes that hold 0.38% of the heat capacity. Half is carried by phonons that are faster than 2.9 km/s, and half by those that live longer than 1.1 ps. These medians follow whichever modes still carry the heat, so more scattering can raise them.", "By frequency, in steps of 50 cm⁻¹ from zero, the shares of the heat are 35, 33, 7, 6, 4, 4, 2 and 4%, with 5% above 400. By branch, counted from the lowest at each wavevector, the first 6 carry 14, 27, 24, 1, 1 and 2%, and the other 90 together 32%.", "These are the 8 modes with the largest shares of the heat on this mesh of 175 wavevectors, each with its number of equivalent wavevectors, its frequency, speed and lifetime, and their joint share: branch 3 at q = (0, 0, 1/5), ×2, 52 cm⁻¹, 6.1 km/s, 2.5 ps, 5.6%; branch 3 at q = (0, 1/5, 0), ×2, 47 cm⁻¹, 4.4 km/s, 4.1 ps, 5.1%; branch 2 at q = (1/7, −1/5, 0), ×2, 36 cm⁻¹, 3.5 km/s, 5.3 ps, 4.3%; branch 3 at q = (0, 1/5, −1/5), ×2, 62 cm⁻¹, 5.5 km/s, 2.2 ps, 4.1%; branch 2 at q = (0, 1/5, 0), ×2, 30 cm⁻¹, 2.9 km/s, 5.0 ps, 2.8%; branch 1 at q = (1/7, 0, 0), ×2, 29 cm⁻¹, 3.0 km/s, 4.6 ps, 2.5%; branch 2 at q = (1/7, 0, −1/5), ×2, 39 cm⁻¹, 4.1 km/s, 2.5 ps, 2.5%; branch 3 at q = (1/7, −1/5, 0), ×2, 61 cm⁻¹, 5.5 km/s, 1.2 ps, 2.5%. The modes nearest Γ also stand for the longer waves that the mesh misses, so their shares, and those of the lowest frequencies, depend on the mesh. The four-phonon rates are sampled at random, so the lifetime and share of a mode that is scattered mostly that way can be far off.", "It would be 26% higher without four-phonon scattering, the same with one isotope of each element, and the same by relaxation times, which treat every collision as resisting the flow. Tunnelling between modes gives 71% of it, or 0.98 W/(m K), which is left out of the shares of the heat above. Our own correction for the longest sound waves, which phono3py's mesh samples poorly, gives 6% of the conductivity. In grains of 100 nm, whose walls scatter every phonon, it is 1.34 W/(m K), or 98% as much. That includes 0.98 W/(m K) of tunnelling, which was calculated again with the walls' scattering added to the modes' widths. Of the heat in those grains, tunnelling aside, half is carried below 62 cm⁻¹ and nine tenths below 349, and the lowest three branches carry 61%. Tunnelling isn't calculated again for the mean values without four-phonon scattering and with one isotope of each element, but is held at 0.98 W/(m K).", "By the fitted force constants, the lowest optical mode at Γ is 85 cm⁻¹, with 62% of its kinetic energy on Na and 32% on O (10% on O7); and the lowest mode of the waves that double the cell, at q = (0, 1/2, 0), is 40 cm⁻¹, moving the atoms mostly along c, with 46% of its kinetic energy on O (11% on O7), 27% on S (15% on S1 and 12% on S2) and 17% on Mg. A mode can be low because its atoms are heavy, so these shares needn't show which atom is held most loosely.", "At 600 K its phonons are strongly damped. Heat then also shifts their frequencies, which is left out, and can change the value by a third or more. The widths and the four-phonon share may be too high, and the conductivity too low, since the crystal has stiff bonds, with phonons up to 3670 cm⁻¹, and where such bonds swing, as in a molecular ion, this method can overstate four-phonon scattering. Hydrogen's zero-point motion is large, and its effect on the force constants is left out. In our test, r²SCAN gave LiH 1.5 times its measured conductivity, and NaH 3 times a pressed pellet's.", "A separate calculation of its harmonic spectrum, by frozen waves, found no imaginary mode at its own wavevectors."]}, "run_times": {"this_property": ["Drawing of randomly displaced supercells: 6 s on 4 vCPUs (AMD EPYC).", "r²SCAN+rVV10 single point, 146 runs: from 4 s (128 atoms, 2 k-points) to 28 s (160 atoms, 6 k-points) on 16 vCPUs (AMD EPYC), summing to 31 min.", "r²SCAN DFPT permittivity and Born charges with their ground state (32 atoms, 36 k-points, further k-points of its own for the field's response): 23 s on 16 vCPUs (AMD EPYC).", "phono3py and FourPhonon, phonon Boltzmann transport with three-phonon scattering and randomly sampled four-phonon processes, after a fit of force constants to given forces (32 atoms, 175 three-phonon q-points): 30 min on 32 vCPUs (Intel Xeon).", "Together these used 24 vCPU-hours."]}}